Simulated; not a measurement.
{"formula": "Ca(AsF6)F", "space_group": "P-1", "property": "large polarons", "method": {"name": "r²SCAN, by Fröhlich's model and Feynman's solution of it, from the band masses, the Born charges and the vibrations at Γ", "program": "dft", "known_error": "In our tests on six simple semiconductors and halides, the electrons' coupling lay within 20% of the value that follows from measurements in five (listed by Devreese, arXiv:cond-mat/0004497) and was half of it in CuCl (whose measured phonon we took from memory), and holes, edges of d or f bands and compounds of Pb, Bi or Po weren't tested."}, "notes": ["Spin–orbit coupling is left out. Where an edge is made of the levels of As, other than s levels, it can change that carrier's mass severalfold, and the other values change with the mass.", "Masses are in electron masses, at the polar phonons' energy from each band edge, and α is the Fröhlich coupling. The model leaves out short-range forces, which can trap a carrier whatever its α.", "Here k is in the reciprocal vectors of the cell that is given.", "The remaining notes are on the crystal's structure and ground state.", "The gap of a halide in r²SCAN is typically 25 to 35% too narrow, by our tests."], "caution": "Some of these results are doubtful; see the notes after them.", "values": {"electron_frohlich_coupling": 5.48, "electron_polaron_binding_meV": 280, "electron_polaron_mass_m_e": 5.3, "hole_frohlich_coupling": 37.4, "hole_polaron_binding_meV": null, "hole_polaron_mass_m_e": null, "mean_longitudinal_polar_phonon_meV": 47}, "structure": {"cell": {"a": 4.507, "b": 7.399, "c": 7.159, "alpha": 75.01, "beta": 85.72, "gamma": 78.1}, "sites": [["Ca", "2i", 0.2203, 0.1572, 0.3344], ["As", "2i", 0.3224, 0.3141, 0.8113], ["F", "2i", 0.057, 0.1927, 0.9435], ["F", "2i", 0.0772, 0.5324, 0.8036], ["F", "2i", 0.1729, 0.3059, 0.5955], ["F", "2i", 0.2663, 0.9025, 0.593], ["F", "2i", 0.4119, 0.5635, 0.3111], ["F", "2i", 0.4314, 0.9023, 0.1898], ["F", "2i", 0.4622, 0.3114, 0.0337]], "relaxed_in": "r²SCAN", "starting_structure": "a guess, made by putting other elements into another crystal's structure, and relaxing or resizing it with learned potentials"}, "ground_state": {"method": "r²SCAN", "program": "dft", "energy_above_hull_meV_per_atom": 4, "magnetic_order": "none"}, "notes_on_the_results": {"notes": ["ε∞ is 2.10 and ε₀ is 5.86, and 1/ε∞ − 1/ε₀, as a mean over directions, is 0.304. The longitudinal polar modes that screen most lie between 20 and 94 meV. One mean stands for them only roughly.", "Electrons, at Γ: the conductivity mass is 1.0, and α uses ⟨√m⟩² = 1.0. Summed over the polar modes, α is 5.48, and with a mean phonon of 47 meV the length √(ħ/2mω) is 8.9 Å. The polaron is bound by 280 meV, and its mass is 5.3.", "Holes, at the zone-boundary point k = (0, 0.5, 0.5): the conductivity mass is 25, and α uses ⟨√m⟩² = 49. Summed over the polar modes, α is 37.40, and with a mean phonon of 48 meV the length √(ħ/2mω) is 1.3 Å. The polaron is bound by 7240 meV, and its mass is 9400000. With the band's anisotropy, the coupling is taken to add to the polaron's mass as α = 66.25 would in a round band. By direction and band, the masses run from about 9.2 to 470 or more, so one mass stands for them only roughly. The polaron's binding and mass count as no value, since so strongly coupled a carrier may well trap itself and hop, which a large polaron's model doesn't describe."]}, "run_times": {"this_property": ["r²SCAN DFPT Γ-point phonons, permittivity and Born charges with their ground state (18 atoms, 45 k-points, further k-points of its own for the field's response): 75 s on 16 vCPUs (Intel Xeon).", "r²SCAN single point with band energies, 2 runs (18 atoms, 45 k-points, bands at 189 k-points): 7 to 12 s each on 16 vCPUs.", "Together these used 25 vCPU-minutes."]}}